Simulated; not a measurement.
{"formula": "BaIrO3", "space_group": "P6_3mc", "property": "relaxed structure and formation energy", "method": {"name": "r²SCAN", "program": "our DFT code", "known_error": "On oxides and halides in our tests, it missed measured formation enthalpies by 0.07 eV per atom and volumes by 1% on average. Its competing phases and elements may have used one too. Put on one zero, their energies agreed within 0.13 meV per atom in nine of ten, but about one magnetic run in fifty ended in another state."}, "notes": ["The values with spin–orbit coupling rest on a further run, with no atom moved. All the others leave it out. In our tests on six compounds, our DFT code and VASP differed by 0.01 eV per atom on average in the coupling's effect on the formation energy.", "The hull is built from a list of measured and predicted phases of these elements, in the same method. Most of those were relaxed by a learned potential and then loosely by DFT, which in a few left the potential's cell as it was.", "In our tests the cohesive energies of 22 transition metals missed by 0.4 eV per atom on average, and a compound carries its elements' errors in proportion.", "The states at the Fermi level are averaged over about 0.1 eV.", "The formation energy is relative to bcc Ba, fcc Ir and O₂ molecules."], "values": {"formation_energy_eV_per_atom": -1.816, "energy_above_hull_meV_per_atom": 10, "cohesive_energy_eV_per_atom": 5.35, "band_gap_eV": 0.0, "states_at_fermi_level_per_eV_per_atom": 0.49, "unenhanced_sommerfeld_coefficient_mJ_per_K2_per_mol_of_atoms": 1.14, "density_g_per_cm3": 8.51, "volume_Å3_per_atom": 14.74, "magnetic_order": "none", "formation_energy_with_spin_orbit_eV_per_atom": -1.836, "band_gap_with_spin_orbit_eV": 0.0, "states_at_fermi_level_with_spin_orbit_per_eV_per_atom": 0.46, "dimensions_of_bonding": 3, "is_polar": true, "nearest_neighbours_Å": {"Ir–O": 2.02, "Ba–O": 2.85}, "neighbours": {"Ba": "12 O (3 at 2.85, 6 at 2.91 and 3 at 3.36 Å) [BaO₁₂ anticuboctahedron]", "Ir": "6 O (3 at 2.02 and 3 at 2.03 Å) and 2 Ir at 2.55 Å [IrO₆ octahedron, angles 84 to 95°]", "O": "2 Ir at 2.02 and 2.03 Å (78° apart) and 4 Ba (1 at 2.85, 2 at 2.91 and 1 at 3.36 Å)"}, "shortest_distances_of_other_pairs_Å": {"Ba–Ir": 3.47}, "lowest_mixture_of_other_formulas": [{"formula": "Ba6Ir5O16", "space_group": "Cmce", "share_of_atoms": 0.9, "formation_energy_eV_per_atom": -1.919, "structure_is_by_analogy": true}, {"formula": "IrO2", "space_group": "P4_2/mnm", "share_of_atoms": 0.1, "formation_energy_eV_per_atom": -0.949, "structure_is_from": "the Materials Project"}], "energy_above_that_mixture_meV_per_atom": 6}, "measured": ["Measured on BaIrO3 (3C): Sommerfeld coefficient 1.37 mJ/(K²·mol of atoms) (low-temperature specific heat).", "Measured on BaIrO3 (5H, C2/m): density 9.08 g/cm³ (crystallographic density).", "Measured on BaIrO3 (9R, C2/m): density 8.84 g/cm³ (crystallographic density).", "Measured on BaIrO3 (9R, C2/m): optical gap 0.15 eV (single crystal, approximate, gap opening below the 180 K magnetic transition).", "Measured on BaIrO3 (Pm-3m): volume 13.79 Å³/atom (diffraction)."], "structure": {"cell": {"a": 5.777, "c": 5.099}, "sites": [["Ba", "2b", "1/3", "2/3", 0], ["Ir", "2a", 0, 0, 0.1905], ["O", "6c", 0.1573, 0.8427, 0.4395]], "relaxed_in": "r²SCAN", "before_relaxation": {"source": "a calculated one from the Alexandria database", "space_group": "P6_3mc", "cell": {"a": 5.86, "c": 5.218}, "sites": [["Ba", "2b", "1/3", "2/3", 0], ["Ir", "2a", 0, 0, 0.1643], ["O", "6c", 0.1557, 0.8443, 0.4128]]}}, "notes_on_the_results": {"notes": ["DFT reaches this structure both by itself and after a learned potential has taken the relaxation's first steps. No distortion of lower symmetry was looked for, except any that an order of spins or orbitals brings, so the crystal may be unstable against one.", "Through its 12 O, Ba shares faces with 8 Ba and 6 Ir, and corners with 6 Ba and 6 Ir. Through its 6 O, Ir shares faces with 6 Ba and 2 Ir, and corners with 6 Ba.", "The crystal lies 10 meV per atom above another structure of this formula, one from our own calculations in space group Pnma. That structure has a formation energy of −1.826 eV per atom and 14.8 Å³ per atom, and is listed with 20 atoms in its primitive cell. On its own mesh of k-points, that structure's gap is zero in r²SCAN.", "Another structure of this formula, a measured one (COD 4124001) in space group C2/m, lies 1 meV per atom above the crystal, which counts as a tie, and its volume is about 5% smaller.", "No lower state came from starting with parallel or opposed spins. The first, coarse run had moments, which died in the relaxation."]}, "run_times": {"relaxation_and_ground_state": ["The learned potential PET-MAD, first guess at the structure, which DFT may not use (10 atoms): 13 s on 4 vCPUs (AMD EPYC).", "Our DFT code, r²SCAN single point, 9 runs (10 atoms): from 10 s (252 k-points, light settings) to 25 s (810 k-points) on 4 vCPUs (AMD EPYC), summing to 2.4 min.", "Our DFT code, r²SCAN single point, 4 runs (20 atoms, spin-polarised, light settings): from 13 s to 25 s (both of those: 126 k-points) on 16 vCPUs (AMD EPYC), summing to 70 s.", "Our DFT code, r²SCAN relaxation, 5 runs (10 atoms, 6 steps): from 17 s to 22 s (both of those: 392 k-points, spin-polarised) on 16 vCPUs (AMD EPYC), summing to 99 s.", "Our DFT code, r²SCAN relaxation (10 atoms, 5×5×5 k-mesh, spin-polarised, 5 steps): 19 s on 4 vCPUs (AMD EPYC).", "Our DFT code, r²SCAN single point with band energies (10 atoms, 392 k-points, bands at 147 k-points): 19 s on 16 vCPUs (AMD EPYC).", "Our DFT code, r²SCAN single point with density of states (10 atoms, 150 k-points, 1,200-point k-mesh for the density of states): 24 s on 4 vCPUs (AMD EPYC).", "Our DFT code, r²SCAN+SOC single point with density of states (10 atoms, 150 k-points, 1,200-point k-mesh for the density of states): 21 s on 16 vCPUs (AMD EPYC).", "Together these used 69 vCPU-minutes."]}}